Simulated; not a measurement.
{"formula": "LuNbO4", "space_group": "C2/c", "property": "point defect", "of": {"defect": "interstitial Lu"}, "method": {"name": "HSE06 supercell at one k-point, with the atoms held where r²SCAN left them after a search in PBEsol, and corrected for its size", "program": "VASP 6.6.1, with our DFT code for the band gap and the permittivities, and pydefect 0.10.1 for the correction", "known_error": "This sort of defect wasn't checked systematically, but donors' levels deeper than 0.1 eV were 0.3 eV from measured ones on average, and anion vacancies' 0.5 eV."}, "notes": ["Charges from +3 to −3 were calculated, in a supercell of 60 atoms whose images lie 9.7 Å apart. There, at one mean-value k-point, away from Γ, VASP relaxed 19 defect structures with PBEsol, and then, with r²SCAN, the best at each charge that the defect held. A relaxation stops, often at its first step in the second functional, once it is predicted to gain under 4 meV more in the first or 8 meV in the second, and that gain is counted. One that runs out of steps may have up to 50 meV left. The size correction (after Kumagai and Oba) uses a static permittivity of 14 to 30 by axis.", "Each charge's spin was chosen in PBEsol, at a k-point that splits degenerate levels, so a higher one may be the true one. Only its likeliest places were calculated, so a lower one may have been missed. Only the nearest neighbours are listed, so longer bonds may be left out.", "In such a compound of Nb, HSE06's gap may be too wide as well as too narrow, and the levels' depths err with it.", "The remaining notes are on the crystal's structure and ground state.", "In a wide-gap oxide of Ti, V, Nb, Ta, Mo or W, the gap in r²SCAN is typically 0 to 15% below the measured edge of absorption, by our tests."], "caution": "Some of these results are doubtful; see the notes after them.", "structure": {"cell": {"a": 7.014, "b": 10.833, "c": 5.054, "beta": 132.17}, "sites": [["Lu", "4e", 0, 0.1282, 0.25], ["Nb", "4e", 0, 0.6097, 0.25], ["O", "8f", 0.1651, 0.2881, 0.6631], ["O", "8f", 0.2499, 0.0324, 0.793]], "relaxed_in": "r²SCAN", "starting_structure": "a calculated one from the Materials Project"}, "values": {"host_band_gap_eV": 5.23, "stable_charges": null, "transition_levels": [{"charges": "+3/+2", "above_valence_band_eV": 3.57, "below_conduction_band_eV": 1.66}, {"charges": "+2/0", "above_valence_band_eV": null, "below_conduction_band_eV": null}, {"charges": "0/-2", "above_valence_band_eV": null, "below_conduction_band_eV": null}]}, "ground_state": {"method": "r²SCAN", "program": "our DFT code", "energy_above_hull_meV_per_atom": 0, "magnetic_order": "none"}, "notes_on_the_results": {"notes": ["VASP then ran HSE06 on seven of the defect's structures and on the perfect cell, with the atoms held. Those are the states that were stable in r²SCAN or might become so, and the hybrid hasn't tested any other charge. The valence-band top is the perfect cell's highest level, moved by r²SCAN's step from its k-point to the true top, and the gap of 5.2 eV is HSE06's by our DFT code.", "The study in r²SCAN has these doubts. The closed shell at a charge of −1 came out unstable beside a stable open one, from whose structure it wasn't started. So a lower form or spin of it may have been missed, and its energy and levels aren't settled. The hybrid ran only on its structures, so a level beside a charge of −1 isn't settled here either.", "At a charge of +1 it was run only without spin, between two states that have spin. So a lower state there may have been missed, and the level that skips it isn't settled.", "As the Fermi level rises through the gap, the defect's charge seems to go from +3 to +2, then 0, then −2. (+3/+2) lies 3.57 eV above the valence-band top and 1.66 eV below the conduction-band bottom. (+2/0) isn't settled, and came out 3.67 eV above the valence-band top and 1.56 eV below the conduction-band bottom. It takes more than one electron at once (negative U), and there the charge +1 lies 0.26 eV higher. (0/−2) isn't settled, and came out 4.71 eV above the valence-band top and 0.51 eV below the conduction-band bottom. It takes more than one electron at once (negative U), and there the charge −1 lies 0.65 eV higher.", "Counting from the valence-band top, the study from r²SCAN's energies, in the same gap, has (+3/+2) at 3.42 eV; (+2/+1) at 3.81 eV; (+1/0) at 3.83 eV; (0/−2) at 4.70 eV; (−2/−3) at 5.09 eV. Not all of that study's levels are settled.", "At a charge of +3, it has 6 O at 2.11 to 2.22 Å. At a charge of +2, with one unpaired electron and 65% of the atoms' spin on two Nb, it has 6 O at 2.13 to 2.24 Å. At a charge of 0, with one unpaired electron and 88% of the atoms' spin on three Nb, it has 8 O at 2.20 to 2.62 Å. At a charge of −2, with one unpaired electron and 82% of the atoms' spin on three Nb, it has 6 O at 2.15 to 2.25 Å.", "At a charge of −2, HSE06 leaves a force of 1.3 eV/Å, net of any in the perfect cell, on an atom, so that state might gain up to some tenths of an eV by relaxing."]}, "run_times": {"this_property": ["Our DFT code, r²SCAN single point (12 atoms, 75 k-points): 7 s on 4 vCPUs (AMD EPYC).", "Our DFT code, HSE06 single point with band energies (12 atoms, 45 k-points, bands at 6 k-points): 54 s on 16 vCPUs (AMD EPYC).", "Our DFT code, r²SCAN single point with band energies (12 atoms, 128 k-points, bands at 4 k-points): 8 s on 4 vCPUs (AMD EPYC).", "Our DFT code, r²SCAN DFPT Γ-point phonons, permittivity and Born charges with their ground state (12 atoms, 75 k-points, further k-points of its own for the field's response): 22 s on 16 vCPUs (AMD EPYC).", "pydefect, finite-size charge corrections, 29 runs: 2 to 4 s each on 4 vCPUs, summing to 70 s.", "Its runs, timed or not, include those on the perfect crystal, and the semilocal search for the defect's structures."]}}